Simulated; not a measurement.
{"formula": "GeO", "space_group": "Pca2_1", "property": "point defect", "of": {"defect": "Ga on Ge's site"}, "method": {"name": "r²SCAN+rVV10 supercell at one k-point, searched from several starting structures in PBEsol, corrected for its size, and set against HSE06's band edges", "program": "VASP 6.6.1, with our DFT code for the band edges and the permittivity, and pydefect 0.10.1 for the correction", "known_error": "Twenty donors' levels were 0.15 eV from measured ones on average, but the seven deeper than 0.1 eV were 0.4 off and the worst 1.4, and localised holes were up to 0.8 eV too deep; formation energies were 0.5 eV off for Schottky and Frenkel pairs, nearly all in halides, and a like calculation of neutral oxygen vacancies was 0.8 eV off."}, "notes": ["Charges from +1 to −1 were calculated, in a supercell of 64 atoms whose images lie 10.5 Å apart. There, at one mean-value k-point, away from Γ, VASP relaxed eight defect structures with PBEsol, and then, with r²SCAN+rVV10, the best at each charge that the defect held. A relaxation stops, often at its first step in the second functional, once it is predicted to gain under 4 meV more in the first or 8 meV in the second, and that gain is counted. One that runs out of steps may have up to 50 meV left. The size correction (after Kumagai and Oba) uses a static permittivity of 8.1 to 11.7 by axis.", "The remaining notes are on the crystal's structure and ground state.", "The gap in r²SCAN+rVV10 is typically 20 to 30% too narrow, by our tests."], "caution": "Some of these results are doubtful; see the notes after them.", "structure": {"cell": {"a": 5.054, "b": 5.268, "c": 4.739}, "sites": [["Ge", "4a", 0.0372, 0.22, 0], ["O", "4a", 0.1232, 0.0951, 0.369]], "relaxed_in": "r²SCAN+rVV10", "starting_structure": "a guess, made by putting other elements into another crystal's structure, and relaxing or resizing it with learned potentials"}, "values": {"host_band_gap_eV": 2.71, "stable_charges": [0, -1], "further_charges_may_be_stable": true, "transition_levels": [{"charges": "0/-1", "above_valence_band_eV": 1.0, "below_conduction_band_eV": 1.72, "kind": "hole localised at the defect"}], "formation_energy_with_fermi_level_at_valence_band_top_eV": {"0": 1.13, "-1": 2.12}, "formation_energy_with_fermi_level_in_mid_gap_eV": 0.77, "growth_for_these_energies": {"favours_the_defect": "most", "chemical_potentials_from_elements_at_0_K_eV": {"Ga": -1.09, "Ge": 0.0}, "in_equilibrium_with": ["the phases into which the crystal would decompose, in its place", "elemental Ge", "solid GeO₂ from the Materials Project", "solid Ga₂O₃ from the Materials Project"]}, "unpaired_electrons": {"0": 1, "-1": 0}}, "ground_state": {"method": "r²SCAN+rVV10", "program": "our DFT code", "energy_above_hull_meV_per_atom": 170, "magnetic_order": "none"}, "notes_on_the_results": {"notes": ["Aligned by the mean electrostatic potential, HSE06's valence-band top lies 0.26 eV below r²SCAN+rVV10's, and its conduction-band bottom 0.29 eV above r²SCAN+rVV10's, whose gap is 2.16 eV with the supercell's settings. Unless it is said below, a deep level stays put while those edges move, so its depth changes by that edge's shift.", "At the level (0/−1) the hole is localised on a single Ga (one with 3 O neighbours). Its energy is taken from the orbital that it empties, in the distorted cell with that orbital filled, since r²SCAN would spread it out, and moves with the valence-band top from r²SCAN to HSE06. In our tests holes that spread this far over their neighbours came out 0.2 to 0.3 eV too deep in a cell of the usual size. It isn't known whether the defect can turn positive, since no starting structure put a second hole into the first one's distortion.", "At a charge of −1, it has 3 O at 2.05 to 2.11 Å, where Ge had 3 O at 1.92 to 1.95 Å. At a charge of 0 the defect has the localised hole. 47% of its orbital is on one Ga, with 15% in all on two O nearby. The Ga's 3 bonds to O, of 2.05 to 2.11 Å, shorten by between 0.13 and 0.16 Å. The Ga moves 0.27 Å relative to those neighbours.", "These energies put the crystal 170 meV per atom above its competing phases of other formulas, so it is taken as level with them, which narrows the chemical potentials' range or fixes them.", "The following capture's numbers are only for information, and aren't settled, since the carrier is loosely trapped, and in GaN such a one's emission came out 0.8 eV too low. At a charge of 0 the defect can capture an electron from the conduction-band bottom, which frees 1.71 eV. The atoms then move, by 3.2 amu^½ Å in mass-weighted distance, and give 0.65 eV to phonons, so the emission peaks at 1.06 eV. Of that relaxation, 0.19 eV is the correction for the cell's size, mostly for the ions' polarisation beyond it. The motion and its forces are only those within the cell. By the forces that set off that motion, the phonons' mean energy is 48 meV, and so the Huang–Rhys factor is 14. That makes the band 0.42 eV wide at half its height in the cold, and 0.49 eV at 300 K. The two states' parabolas cross 0.43 eV up, which is the classical barrier to capture without light. Any error in HSE06's gap passes into these energies.", "O₂ is taken as no richer than at 1000 K and 1 bar, and all else is at 0 K. With the Fermi level less than 0.59 eV below the conduction-band bottom its energy is below zero, so it would form until it had pushed the Fermi level back. No growth is in equilibrium with so unstable a crystal. Its own atoms' chemical potentials are on average 0.17 eV higher than those that are used, and one element's may be many times that, which would shift the formation energies, but not the levels.", "Only the nearest neighbours are listed, so longer bonds may be left out. HSE06 often makes so wide a gap too narrow, by a few tenths of an eV or, in the widest, by over 2 eV, so levels may lie further from one edge or both than is given, and one just inside the true gap may be missed. The edges' error also passes into the formation energies of charged states, and of those with a shallow or localised carrier."]}, "run_times": {"this_property": ["Our DFT code, r²SCAN single point, 2 runs (8 atoms): 8 s (96 k-points) and 16 s (300 k-points) on 4 vCPUs (AMD EPYC).", "Our DFT code, r²SCAN single point with band energies, 2 runs (8 atoms, 96 k-points): 10 s (bands at 21 k-points) and 19 s (bands at 114 k-points) on 4 vCPUs (AMD EPYC).", "Our DFT code, HSE06 single point with band energies (8 atoms, 5×5×5 k-mesh, bands at 2 k-points): 34 s on 16 vCPUs (AMD EPYC).", "Our DFT code, r²SCAN single point with band energies (8 atoms, 192 k-points, bands at 4 k-points): 9 s on 4 vCPUs (AMD EPYC).", "Our DFT code, r²SCAN DFPT Γ-point phonons, permittivity and Born charges with their ground state (8 atoms, 108 k-points, further k-points of its own for the field's response): 20 s on 16 vCPUs (AMD EPYC).", "pydefect, finite-size charge corrections, 13 runs: 2 to 4 s each on 4 vCPUs (AMD EPYC), summing to 33 s.", "Its runs, timed or not, include those on the perfect crystal, and any on an element, but not those behind its hull of competing phases."]}}